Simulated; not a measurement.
{"formula": "LiFe(SO4)(OH)", "space_group": "P2_1/c", "property": "electric field gradients and quadrupole couplings", "method": {"name": "r²SCAN+U (U = 2.5 eV on Fe)", "program": "dft", "known_error": "In our tests on 74 crystals, none a known magnet or with a U, 83 quadrupole couplings lay typically 10% from the measured ones, but small ones can be far off, and in four salts with nearly degenerate d orbitals Fe's Mössbauer splittings were mostly 1.6 to 3 times too large."}, "notes": ["The gradients are for atoms at rest. Vzz is the tensor's principal value of largest size. A coupling is the size of eQVzz/h, for the isotope's tabulated quadrupole moment Q (Stone, IAEA, INDC(NDS)-0833, 2021). A site's number counts its element's sites in the structure's order.", "The gradients are those of the magnetic state, whose order, uneven filling of the orbitals or slight distortion can give a site a gradient or an asymmetry that the structure's symmetry forbids. Where it makes a site's atoms differ, the largest is given. An NQR line leaves out the hyperfine field of that order, which would split it.", "Our tests had no ²H. Where water or a CH₃, NH₃ or NH₄ group turns, a measured coupling is an average, and can be far smaller.", "The remaining notes are on the crystal's structure and ground state.", "In our tests on oxides, the gap in r²SCAN with a U missed measured ones by 0.5 eV on average, and was about as often too wide as too narrow.", "r²SCAN+U can choose the wrong magnetic order, or give one to a crystal that really has none."], "caution": "The crystal's structure or ground state is in some doubt; see the notes after the results.", "values": {"sites": {"Li": {"Vzz_1e21_V_per_m2": -0.079, "asymmetry": 0.64, "Vzz_axis": "at 52° to its shortest bond (to O)", "isotope": "7Li", "quadrupole_coupling_size_MHz": 0.076, "highest_NQR_line_MHz": 0.041}, "Fe": {"Vzz_1e21_V_per_m2": 15.1, "asymmetry": 0.51}, "H": {"Vzz_1e21_V_per_m2": 3.7, "asymmetry": 0.01, "isotope": "2H", "quadrupole_coupling_size_MHz": 0.256, "highest_NQR_line_MHz": 0.193}, "S": {"Vzz_1e21_V_per_m2": 1.03, "asymmetry": 0.57, "isotope": "33S", "quadrupole_coupling_size_MHz": 1.73, "highest_NQR_line_MHz": 0.911}, "O1": {"Vzz_1e21_V_per_m2": 13.7, "asymmetry": 0.12, "isotope": "17O", "quadrupole_coupling_size_MHz": 8.49, "highest_NQR_line_MHz": 2.54}, "O2": {"Vzz_1e21_V_per_m2": 13.7, "asymmetry": 0.1, "isotope": "17O", "quadrupole_coupling_size_MHz": 8.45, "highest_NQR_line_MHz": 2.53}, "O3": {"Vzz_1e21_V_per_m2": 14.0, "asymmetry": 0.19, "isotope": "17O", "quadrupole_coupling_size_MHz": 8.67, "highest_NQR_line_MHz": 2.58}, "O4": {"Vzz_1e21_V_per_m2": 14.0, "asymmetry": 0.27, "isotope": "17O", "quadrupole_coupling_size_MHz": 8.66, "highest_NQR_line_MHz": 2.56}, "O5": {"Vzz_1e21_V_per_m2": 9.27, "asymmetry": 0.25, "isotope": "17O", "quadrupole_coupling_size_MHz": 5.74, "highest_NQR_line_MHz": 1.7}}}, "structure": {"cell": {"a": 9.567, "b": 5.501, "c": 7.393, "beta": 109.41}, "sites": [["Li", "4e", 0.0794, 0.0697, 0.3196], ["Fe", "4e", 0.4442, 0.2371, 0.3723], ["H", "4e", 0.3286, 0.0042, 0.5922], ["S", "4e", 0.2083, 0.5656, 0.5109], ["O", "4e", 0.0949, 0.077, 0.8648], ["O", "4e", 0.1576, 0.6824, 0.0138], ["O", "4e", 0.237, 0.0491, 0.2016], ["O", "4e", 0.3494, 0.5636, 0.4649], ["O", "4e", 0.4273, 0.0755, 0.6258]], "relaxed_in": "r²SCAN+U (U = 2.5 eV on Fe)", "starting_structure": "a measured one from the Crystallography Open Database"}, "ground_state": {"method": "r²SCAN+U", "program": "dft", "energy_above_hull_meV_per_atom": 0, "magnetic_order": "antiferromagnetic"}, "notes_on_the_results": {"notes": ["The remaining notes are on the crystal's structure and ground state.", "One compound that might be among its lowest competing phases, Fe₇S₈ (from the Materials Project, space group P3_121, with 45 atoms in its primitive cell), went uncalculated, so the energy above the hull may be too low.", "The electrons with a U may settle in several states, and this is the lowest that a search found in this cell."]}, "run_times": {"this_property": ["r²SCAN+U single point with electric field gradients (36 atoms, 100 k-points, spin-polarised): 88 s on 16 vCPUs (AMD EPYC)."]}}